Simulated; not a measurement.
{"formula": "FeRh9Ir2", "space_group": "P4/mmm", "property": "orbital make-up of the electronic states", "method": {"name": "r²SCAN, with Löwdin's projections of the states", "program": "our DFT code", "known_error": "In our tests on 61 crystals, our DFT code and VASP agreed within 0.05 eV on a centre and 1 point on a share nine times in ten, but another choice of orbitals often changes a share by 10 to 60% of itself, and typically moves a centre by 0.1 eV, or by 0.3 for an early metal's d and 0.7 for a metal's p."}, "notes": ["Our DFT code projects the states on free atoms' orbitals, made orthogonal by Löwdin's method, and our own script averages over energy, so counts and shares are approximate.", "A shell's centre is the mean energy of the middle 80% of its filled states, over all its element's atoms, and its marks are the means around their 10% and 90% points. Its count includes its share of the bonds, so a formally empty shell has one too.", "Energies are from the Fermi level, and states are counted down to −12 eV. A shell may have gaps between its marks, so its centre is a mean and needn't be a level. Weight in a distant band can pull a mark far out, and the centre too.", "Densities of states are of both spins, and are converged to about 5%, except beside narrow peaks and in dips. Those at the Fermi level are averaged over about 0.1 eV, so beside a steep edge they take in its tail.", "The rest of the states lies in shells that aren't named, such as most elements' outer s, or in no orbital, as between the atoms. Most metals' empty p shells aren't projected on, so their neighbours' counts and shares take in part of that weight.", "These states are calculated without spin–orbit coupling, which would split Ir 5d.", "The remaining notes are on the crystal's structure and ground state.", "r²SCAN puts the magnetic metals Cr, Fe and Co too low in energy beside many of their compounds, so one that has been made can seem unstable, most of all where that element is among its competing phases.", "r²SCAN can give a metal moments that are too large, or that the real one lacks, and can choose the wrong order."], "values": {"filled_shells": {"Fe 3d": {"electrons_per_atom": 6.4, "centre_eV": -3.66, "lower_mark_eV": -5.4, "upper_mark_eV": -1.0}, "Rh 4d": {"electrons_per_atom": 8.2, "centre_eV": -3.16, "lower_mark_eV": -5.7, "upper_mark_eV": -0.8}, "Ir 5d": {"electrons_per_atom": 7.8, "centre_eV": -3.6, "lower_mark_eV": -6.0, "upper_mark_eV": -0.7}}, "states_at_the_fermi_level_per_eV_per_atom": 1.0, "mean_states_per_eV_per_atom_in_ranges_from_the_fermi_level": {"−1.5 to 0 eV": 1.21, "−0.3 to 0 eV": 1.01, "0 to 0.3 eV": 1.15, "0 to 1.5 eV": 1.1}, "shares_at_the_fermi_level_percent": {"Rh 4d": 70, "Ir 5d": 19, "Fe 3d": 4, "the rest": 6}, "states_at_the_fermi_level_per_eV_per_atom_of_its_element": {"Fe 3d": 0.5, "Rh 4d": 0.94, "Ir 5d": 1.16}}, "structure": {"cell": {"a": 3.798, "c": 11.402}, "sites": [["Fe", "1a", 0, 0, 0], ["Rh", "1c", 0.5, 0.5, 0], ["Rh", "2e", 0, 0.5, 0.5], ["Rh", "2h", 0.5, 0.5, 0.3334], ["Rh", "4i", 0, 0.5, 0.1655], ["Ir", "2g", 0, 0, 0.332]], "relaxed_in": "r²SCAN", "starting_structure": "a calculated one from the Alexandria database"}, "ground_state": {"method": "r²SCAN", "program": "our DFT code", "energy_above_hull_meV_per_atom": 24, "magnetic_order": "antiferromagnetic"}, "notes_on_the_results": {"notes": ["Within 1.5 eV of the Fermi level the density of states, per eV and atom and averaged over about 0.1 eV, is highest (1.52) at −1.40 eV. Within 1.5 eV of the Fermi level it is lowest (0.45) at the upper end of that range."]}, "run_times": {"this_property": ["Our DFT code, r²SCAN single point with density of states (24 atoms, 135 k-points, 918-point k-mesh for the density of states, spin-polarised): 3.7 min on 16 vCPUs (AMD EPYC)."]}}